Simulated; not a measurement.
{"formula": "MoF5", "space_group": "C2/c", "property": "orbital make-up of the electronic states", "method": {"name": "r²SCAN+U+rVV10 (U = 2.7 eV on Mo), with Löwdin's projections of the states", "program": "our DFT code", "known_error": "In our tests on eleven compounds of Cr to Ni, VASP's U, which acts on other orbitals than our DFT code's, gave the d states 1 to 9 points more of the valence edge, in one made the lowest empty state another band's, and moved the d states' centre up by up to 0.4 eV and the anion's p down by up to 0.6 in the five where those were compared, while another choice of orbitals often changes a share by 10 to 60% of itself."}, "notes": ["Our DFT code projects the states on free atoms' orbitals, made orthogonal by Löwdin's method, and our own script averages over energy, so counts and shares are approximate.", "A shell's centre is the mean energy of the middle 80% of its filled states, over all its element's atoms, and its marks are the means around their 10% and 90% points. Its count includes its share of the bonds, so a formally empty shell has one too.", "What a shell has below the lowest energy that is counted, as in the 2s bands of N, O and F, is left out, so its count can be short.", "Energies are from the valence-band top, and states are counted down to −12 eV. A shell may have gaps between its marks, so its centre is a mean and needn't be a level. Weight in a distant band can pull a mark far out, and the centre too.", "The U lowers the filled states of the shell that it acts on and raises the empty ones, so these figures depend on its size.", "The shares of the highest filled and the lowest empty state are means over any states that are degenerate with them. Those within 0.3 eV can differ, since a flatter band nearby can outweigh that state.", "The rest of the states lies in shells that aren't named, such as most elements' outer s, or in no orbital, as between the atoms. Most metals' empty p shells aren't projected on, so their neighbours' counts and shares take in part of that weight.", "The remaining notes are on the crystal's structure and ground state.", "r²SCAN+U+rVV10 can choose the wrong magnetic order, or give one to a crystal that really has none.", "A U can give moments to a compound with one d electron that really has none, as it does the metal SrVO₃, and VO₂, whose ions really pair."], "caution": "The crystal's structure or ground state is in some doubt; see the notes after the results.", "values": {"filled_shells": {"Mo 4d": {"electrons_per_atom": 3.1, "centre_eV": -5.15, "lower_mark_eV": -7.1, "upper_mark_eV": -0.4}, "F 2p": {"electrons_per_atom": 5.4, "centre_eV": -4.18, "lower_mark_eV": -6.4, "upper_mark_eV": -2.8}}, "shares_within_0.3_eV_of_the_valence_band_top_percent": {"Mo 4d": 51, "F 2p": 46, "the rest": 3}, "shares_within_0.3_eV_of_the_conduction_band_bottom_percent": {"Mo 4d": 70, "F 2p": 27, "the rest": 3}, "shares_of_the_highest_filled_state_percent": {"Mo 4d": 52, "F 2p": 45, "the rest": 3}, "shares_of_the_lowest_empty_state_percent": {"Mo 4d": 72, "F 2p": 26, "the rest": 2}, "other_spins_edge_below_the_valence_band_top_eV": 2.48, "other_spins_edge_above_the_conduction_band_bottom_eV": 0.54, "top_and_bottom_have_opposite_spins": false}, "structure": {"cell": {"a": 9.556, "b": 4.802, "c": 7.48, "beta": 113.54}, "sites": [["Mo", "4a", 0, 0, 0], ["F", "4e", 0, 0.1569, 0.25], ["F", "8f", 0.0955, 0.3145, 0.9587], ["F", "8f", 0.1918, 0.1419, 0.6371]], "relaxed_in": "r²SCAN+U+rVV10 (U = 2.7 eV on Mo)", "starting_structure": "a calculated one from the Materials Project"}, "ground_state": {"method": "r²SCAN+U+rVV10", "program": "our DFT code", "energy_above_hull_meV_per_atom": 53, "magnetic_order": "ferromagnetic", "kind_of_order_is_decided_in_this_method": false}, "notes_on_the_results": {"notes": ["The remaining notes are on the crystal's structure and ground state.", "The crystal's relaxation moved far from the starting structure.", "The crystal lies 53 meV per atom above another structure of this formula, one from the Materials Project in space group C2/m.", "The magnetic order is undecided, since the lowest states are too close to rank with confidence.", "The electrons with a U may settle in several states, and this is the lowest that a search found in this cell.", "The gap in r²SCAN+U+rVV10 may be too narrow, but a U on Mo or W can also open a gap in a crystal that is really a metal."]}, "run_times": {"this_property": ["Our DFT code, r²SCAN+U+rVV10 single point with density of states (12 atoms, 144 k-points, 1,352-point k-mesh for the density of states, spin-polarised): 46 s on 16 vCPUs (AMD EPYC)."]}}